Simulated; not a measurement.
{"formula": "BaZn5", "space_group": "Pnma", "property": "electric field gradients and quadrupole couplings", "method": {"name": "r²SCAN", "program": "dft", "known_error": "In our tests on 74 crystals, 83 quadrupole couplings of various elements lay typically 10% from the measured ones, and within 25% four times in five, though small ones can be far off."}, "notes": ["The gradients are for atoms at rest. Vzz is the tensor's principal value of largest size. A coupling is the size of eQVzz/h, for the isotope's tabulated quadrupole moment Q (Stone, IAEA, INDC(NDS)-0833, 2021). A site's number counts its element's sites in the structure's order."], "caution": "Some of these results are doubtful; see the notes after them.", "structure": {"cell": {"a": 13.139, "b": 5.279, "c": 6.786}, "sites": [["Ba", "4c", 0.083, 0.25, 0.1137], ["Zn", "4c", 0.2856, 0.25, 0.4222], ["Zn", "4c", 0.2934, 0.25, 0.8068], ["Zn", "4c", 0.4836, 0.25, 0.9146], ["Zn", "8d", 0.1488, 0.5009, 0.6264]], "relaxed_in": "r²SCAN", "starting_structure": "a guess, made by putting other elements into another crystal's structure, and relaxing or resizing it with learned potentials"}, "values": {"sites": {"Ba": {"Vzz_1e21_V_per_m2": -8.31, "asymmetry": 0.55, "isotope": "137Ba", "quadrupole_coupling_size_MHz": 47.4, "highest_NQR_line_MHz": 24.8}, "Zn1": {"Vzz_1e21_V_per_m2": 4.09, "asymmetry": 0.63, "Vzz_axis": "at 88° to its shortest bond (to Zn)", "isotope": "67Zn", "quadrupole_coupling_size_MHz": 12.1, "highest_NQR_line_MHz": 3.4}, "Zn2": {"Vzz_1e21_V_per_m2": -2.5, "asymmetry": 0.41, "Vzz_axis": "at 37° to its shortest bond (to Zn)", "isotope": "67Zn", "quadrupole_coupling_size_MHz": 7.37, "highest_NQR_line_MHz": 2.14}, "Zn3": {"Vzz_1e21_V_per_m2": 4.04, "asymmetry": 0.91, "Vzz_axis": "at 85° to its shortest bond (to Zn)", "isotope": "67Zn", "quadrupole_coupling_size_MHz": 11.9, "highest_NQR_line_MHz": 3.2}, "Zn4": {"Vzz_1e21_V_per_m2": -1.32, "asymmetry": 0.52, "Vzz_axis": "at 32° to its shortest bond (to Zn)", "isotope": "67Zn", "quadrupole_coupling_size_MHz": 3.88, "highest_NQR_line_MHz": 1.11}}}, "ground_state": {"method": "r²SCAN", "program": "dft", "energy_above_hull_meV_per_atom": 0, "magnetic_order": "none"}, "notes_on_the_results": {"notes": ["At Ba, a coarser mesh of k-points may change the gradient by up to a quarter, or by 0.04 × 10²¹ V/m² where it is small.", "Where the asymmetry is near 1, Vzz's sign and axis say little."]}, "run_times": {"this_property": ["r²SCAN single point with electric field gradients, 2 runs (24 atoms): 30 s (210 k-points) and 43 s (400 k-points) on 16 vCPUs."]}}